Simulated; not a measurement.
{"formula": "NaLiTl2F8", "space_group": "P2/m", "property": "effective masses", "method": {"name": "r²SCAN without spin–orbit coupling or phonons, as the bare bands' conductivity masses, averaged over each edge's carriers at 300 K", "program": "The DFT code and BoltzTraP2 26.3.1", "known_error": "We have no test on bands as narrow as its holes', whose masses depend strongly on the functional, and whose real carriers often hop as small polarons, while in our tests the electrons' masses of 12 semiconductors were 8% off HSE06's."}, "notes": ["A carrier's mass is the harmonic mean over directions.", "The distance to the next band is the least at one k-point, among the states within 0.1 eV of the edge.", "Coordinates of k are in the reciprocal axes of the conventional cell.", "The remaining notes are on the crystal's structure and ground state.", "The gap of a halide in r²SCAN is typically 25 to 35% too narrow, by our tests."], "caution": "Some of these results are doubtful; see the notes after them.", "structure": {"cell": {"a": 5.367, "b": 3.754, "c": 7.457, "beta": 94.67}, "sites": [["Na", "1a", 0, 0, 0], ["Li", "1c", 0, 0, 0.5], ["Tl", "2n", 0.4629, 0.5, 0.7449], ["F", "2m", 0.2013, 0, 0.7239], ["F", "2m", 0.3172, 0, 0.2366], ["F", "2n", 0.253, 0.5, 0.4751], ["F", "2n", 0.26, 0.5, 0.9892]], "relaxed_in": "r²SCAN", "starting_structure": "a calculated one from the Alexandria database"}, "values": {"electron_mass_mₑ": 0.5, "electron_masses_by_direction_mₑ": {"along b": 0.45, "at 5° from c": 0.46, "at 5° from the normal to the bc plane": 0.64}, "electron_density_of_states_mass_mₑ": 0.5, "effective_density_of_conduction_states_at_300_K_per_cm3": 8.9e+18, "conduction_bottom_at": "Γ", "distance_to_the_next_conduction_band_eV": 1.98, "hole_mass_mₑ": 3.5, "hole_masses_by_direction_mₑ": {"along b": 2.4, "along c": 2.5, "normal to the bc plane": 36}, "hole_density_of_states_mass_mₑ": 6.6, "effective_density_of_valence_states_at_300_K_per_cm3": 4.2e+20, "valence_top_at": "zone-boundary point k = (0, 0.5, 0)", "distance_to_the_next_valence_band_eV": 0.01}, "ground_state": {"method": "r²SCAN", "program": "dft", "energy_above_hull_meV_per_atom": 34, "magnetic_order": "none"}, "notes_on_the_results": {"notes": ["HSE06 puts the valence top at zone-boundary point k = (0.5, 0.5, 0), so the holes' masses may differ from these."]}, "run_times": {"this_property": ["r²SCAN single point with band energies (12 atoms, 60 k-points, bands at 105 k-points): 16 s on 4 vCPUs (Intel Xeon).", "r²SCAN single point with band energies, 4 runs (12 atoms, 60 k-points): from 9 s (bands at 265 k-points) to 11 s (bands at 295 k-points) on 16 vCPUs (Intel Xeon), summing to 39 s.", "BoltzTraP2, band interpolation and Boltzmann transport (12 atoms, 9 bands, 625 irreducible k-points): 10 s on 4 vCPUs (Intel Xeon).", "Together these used 12 vCPU-minutes."]}}